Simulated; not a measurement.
{"formula": "CsHPO3F", "space_group": "P-1", "property": "band gap", "method": {"name": "HSE06, without phonons or spin–orbit coupling, but for the values that name the coupling", "program": "dft"}, "values": {"band_gap_eV": 7.16, "gap_type": "direct", "valence_top_at": "Γ", "conduction_bottom_at": "Γ", "least_direct_gap_eV": 7.16, "band_gap_with_spin_orbit_eV": 7.16}, "structure": {"cell": {"a": 5.459, "b": 5.911, "c": 7.741, "alpha": 110.2, "beta": 102.01, "gamma": 91.68}, "sites": [["Cs", "2i", 0.0967, 0.363, 0.2315], ["H", "2i", 0.4639, 0.8144, 0.5364], ["P", "2i", 0.3388, 0.1341, 0.7333], ["O", "2i", 0.1153, 0.1694, 0.8163], ["O", "2i", 0.36, 0.8561, 0.6368], ["O", "2i", 0.3828, 0.2736, 0.6108], ["F", "2i", 0.4198, 0.7862, 0.0941]], "relaxed_in": "r²SCAN", "starting_structure": "a calculated one from the Materials Project"}, "ground_state": {"method": "r²SCAN", "program": "dft", "energy_above_hull_meV_per_atom": 0, "band_gap_eV": 6.1, "magnetic_order": "none"}, "notes_on_the_results": {"notes": ["Spin–orbit coupling doesn't change the gap in r²SCAN on this structure, and so is taken not to change HSE06's."], "on_the_method": {"known_error": "In our tests on 19 crystals other than halides to which it gave over 6 eV, HSE06 missed the measured gap, mostly an edge of absorption, by 0.65 eV on average, and was usually too narrow."}}, "run_times": {"this_property": ["HSE06 single point with band energies (14 atoms, 30 k-points, bands at 6 k-points): 26 s on 16 vCPUs (Intel Xeon).", "r²SCAN+SOC single point with band energies (14 atoms, 48 k-points, with a search for the band edges over many further k-points): 12 s on 16 vCPUs (AMD EPYC).", "Together these used 10 vCPU-minutes.", "Of these, the runs added for a study of the band edges with spin–orbit coupling (methods run: r²SCAN+SOC) used 3.2 vCPU-minutes.", "A calculation may also rest on runs that weren't added for it."]}}